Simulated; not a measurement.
{"film": "amorphous In–Ga oxide (In:Ga = 1:1)", "defect": "one added H", "method": "Plane-wave PAW DFT in VASP 6.6.1, with the potentials In_d, Ga_d_GW, Zn, O and H, at 450 eV, in a periodic amorphous cell of about 72 metal atoms, made self-consistent at the one k-point (¼, ¼, ¼). Each run begins with a rough one in PBEsol, which in a charged cell gives a BRMIX warning, as it starts from neutral atoms. Every run is a single point at a structure that r²SCAN relaxed in our DFT code, in a cell that a learned potential had quenched. A defect's structure is a minimum from a search about one site. It needn't be the lowest there, nor its charge the stable one. The cell has one defect for about 100 O, and a uniform background cancels any charge. Its O are matched to the perfect film's by the least movement, which also names any vacant site, and a distance from the defect is from the nearest of that site and its H. r²SCAN and LAK are meta-GGAs, and HSE06 is a screened hybrid. A shift is a core electron's binding energy, as XPS sees it, less its element's mean in the perfect cell. An initial-state shift has no hole, and is that of the depth of r²SCAN's 1s level, for the metals too. A shift with the hole comes from the cost in total energy of taking an electron from one atom's O 1s, In 3d, Ga 2p or Zn 2p shell and out of the cell, while the valence electrons relax, without spin, and the atoms and the other core electrons are held. That cost less the 1s level's depth is set against its mean over eight O, or two atoms of that metal, drawn at random from the perfect cell, and the difference is added to the initial-state shift. A defect's cell is aligned with the perfect one on the levels of the half of the atoms that lie furthest from the defect. The atoms described are any hydroxyl's O, the nearest metal to any H on metal and, where electrons are trapped, the nearby metal or pair of metals whose spheres gain most s electrons in r²SCAN. Beside an H, those must also match the metals that hold the electrons in our DFT code. If that leaves no O or no metal, the most changed one is added, which is that within 4 Å whose 1s level the defect moves most, up or down. In, Ga and Zn count as bonded to O within 2.65, 2.35 and 2.5 Å, and to H within 2.45, 2.2 and 2.25, and H to O within 1.3.", "film's_making": "The film is modelled by 8 cubic, periodic and stoichiometric cells of 180 atoms, with no surface and no hydrogen of their own. A learned potential cooled each from a melt, at 10 K/ps from 1,900 to 700 K, at no pressure. r²SCAN relaxed the cells to zero pressure, though a cube keeps a shear stress of about 1 GPa, and aged them: it put a vacancy (neutral, and +2) or a proton at each O, or a hydride beside each metal atom, relaxed, undid that and relaxed again, and kept any form that was over 0.04 eV lower with no O–O or metal–metal bond. A wider search can still find lower ones. A sputtered or ALD film isn't made so, and its structure may differ.", "known_errors": "An initial-state shift can have the wrong sign beside a defect: in our first 450 or so defects, r²SCAN's hole added 0.4 to 1.0 eV at a hydroxyl, and took 0.3 to 1.0 eV from a metal with trapped electrons, 0.2 ± 0.1 from a hydride's metal and 0.1 ± 0.2 from an O beside a vacancy. Beside a charged defect that was alone, with no free carriers, the shifts would be roughly 0.2 eV higher for each positive charge and lower for each negative one, which can be 100% of them, and that isn't added. The few drawn atoms leave the zero of the shifts with a hole unsure by about 0.04 eV, or 8% of a shift of 0.5 eV. In five defects' cells, a cutoff of 600 eV or four k-points moved r²SCAN's shifts by at most 0.01 eV, or 2% of their mean size. Between gases, such shifts were within about 5% of those of PySCF with all electrons, though each metal had only two or three gases. No larger cell was tried, and no second code has repeated a film.", "lab_check": "Against hydroxyls' measured O 1s shifts in eight crystalline hydroxides and oxyhydroxides, r²SCAN's were 14% (0.16 eV) off on average, mostly too small, which passes our bar of 25%. LAK's and HSE06's were 12% off. In amorphous InGaZnO₄, ZnGa₂O₄ and ZnAl₂O₄, seven separations of O 1s from a metal's line, less the same in that metal's own oxide, were 92% (0.23 eV) off in r²SCAN, which misses that bar, though the sources themselves scatter by 0.1 to 0.3 eV. The shifts of metal–metal bonds in GaSe and InSe had the right sign and were 33% too small, but are too few for a test. No shift at a vacancy or a hydride was checked.", "series": "XPS shifts: added H atoms in amorphous In–Ga oxide (In:Ga = 1:1)", "cell": {"name": "cell 3, site 149", "atoms_with_no_defect": "In36 Ga36 O108", "side_Å": 13.2, "film's_density_g/cm³": 6.02}, "charge": "−1", "hydrogen_is": "H on metal", "atoms_within_4_Å_of_the_defect_or_described_below,_by_their_numbers_in_this_cell,_xyz_in_Å": "H 180: 0.00 0.00 0.00; In 31: 0.22 1.39 1.27; In 0: 0.69 -1.59 -0.92; O 172: 0.50 -2.24 1.11; O 120: 0.02 -0.32 -2.54; Ga 42: -0.79 -1.25 2.12; O 170: -1.76 0.44 1.83; O 113: 2.27 1.08 1.07; O 106: -1.05 2.25 -1.13; In 15: -1.83 0.51 -2.22; O 167: 0.51 0.04 2.93; O 82: 2.61 -0.50 -1.57; O 112: -1.19 -2.64 -1.25; Ga 68: 3.13 1.28 -0.55; O 149: 2.04 2.00 -1.93; O 171: -3.38 0.01 -0.91; Ga 53: 1.69 0.21 -3.10; Ga 48: 0.45 3.08 -1.69; O 97: -2.37 -2.29 1.34; O 132: -0.27 3.37 1.62; In 18: -3.65 -0.43 1.04", "about_this_form": ["This form came from a search for H on metal, which usually isn't the lowest at this charge: in r²SCAN a hydroxyl beside a metal–metal bond is often lower.", "The film doesn't go back once this defect is undone, so its changes include a lasting rearrangement."], "atoms": [{"line": "O 1s of atom 97", "is": "the most changed O within 4 Å", "neighbours_(and_how_many_O_each_metal_has)": "Ga at 1.88 Å (4 O), Ga at 2.05 Å (5 O), In at 2.27 Å (6 O), In at 2.44 Å (6 O)", "from_the_defect_Å": 3.56, "in_the_perfect_film": "Ga at 1.85 Å (4 O), In at 2.16 Å (5 O), In at 2.23 Å (6 O)", "moved_from_there_Å": 0.29, "initial-state_shift_in_r²SCAN_eV": 0.27, "of_which_the_change_from_the_perfect_film_eV": 0.5, "shift_with_the_hole_eV": {"r²SCAN": 0.17, "LAK": 0.18, "HSE06": 0.15}}, {"line": "In 3d of atom 31", "is": "the nearest metal to an H on metal", "neighbours": "O at 2.07, 2.08, 2.16 and 2.27 Å; H at 1.89 Å; nearest metal Ga at 2.95 Å", "from_the_defect_Å": 1.89, "in_the_perfect_film": "O at 2.03, 2.05, 2.09, 2.24 and 2.41 Å; nearest metal Ga at 2.95 Å", "moved_from_there_Å": 0.27, "initial-state_shift_in_r²SCAN_eV": 0.34, "of_which_the_change_from_the_perfect_film_eV": 0.01, "shift_with_the_hole_eV": {"r²SCAN": 0.15, "LAK": 0.15, "HSE06": 0.19}}], "other_atoms_within_4_Å": {"columns": "the atom (and its neighbours), its distance from the defect in Å, its initial-state shift in r²SCAN, and the change in that from the perfect film, in eV", "rows": ["In 0 (5 O and 1 H, was 6 O) 1.96 0.37 0.06", "O 172 (InGa2) 2.55 0.47 -0.04", "O 120 (In2Ga) 2.56 0.03 -0.11", "Ga 42 (5 O, was 4 O) 2.58 0.24 0.27", "O 170 (In2Ga2, was In2Ga) 2.58 0.47 0.33", "O 113 (In2Ga) 2.73 -0.35 -0.16", "O 106 (In2Ga, was In3Ga) 2.73 0.20 -0.24", "In 15 (5 O) 2.92 0.09 -0.09", "O 167 (InGa2) 2.97 -0.10 -0.12", "O 82 (In2Ga2) 3.09 0.43 0.34", "O 112 (InGa2) 3.16 0.15 0.15", "Ga 68 (5 O) 3.43 -0.03 0.00", "O 149 (InGa3) 3.44 0.50 0.28", "O 171 (In2Ga) 3.50 0.10 -0.09", "Ga 53 (5 O) 3.53 0.22 0.11", "Ga 48 (4 O) 3.54 0.16 0.05", "O 132 (InGa2) 3.75 0.36 -0.09", "In 18 (6 O, was 5 O) 3.82 -0.03 0.11"]}, "initial-state_shifts_in_r²SCAN_of_the_cell's_108_O": {"mean_change_from_the_perfect_film_of_the_12_within_4_Å_eV": 0.06, "greatest_eV": {"here": 0.78, "at_the_same_sites_in_the_perfect_film": 0.81}, "number_over_+0.8_eV": {"here": 0, "at_the_same_sites_in_the_perfect_film": 1}}, "rough_addition_to_the_shifts_beside_the_defect_if_it_were_alone,_with_no_background_or_free_carriers,_as_a_point_charge_in_the_film's_calculated_static_permittivity_eV": -0.2, "mean_seconds_for_one_hole_on_16_vCPUs,_with_the_last_two_starting_from_r²SCAN's_orbitals": {"the start in PBEsol": 338, "r²SCAN": 512, "LAK": 610, "HSE06": 3246}, "run_times": ["r²SCAN ground state, with core levels and field gradients, in VASP, 2 runs (180 to 181 atoms): 501 to 691 s each on 16 vCPUs (AMD EPYC, Intel Xeon).", "single points with a core hole in r²SCAN, then LAK, then HSE06, in VASP, 2 runs (181 atoms): 3,964 to 5,451 s each on 16 vCPUs (AMD EPYC, Intel Xeon).", "LAK ground state, with core levels and field gradients, in VASP (181 atoms): 996 s on 16 vCPUs (Intel Xeon).", "HSE06 ground state, with core levels and field gradients, in VASP (181 atoms): 2,613 s on 16 vCPUs (AMD EPYC)."]}